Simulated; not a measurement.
{"formula": "NiO", "space_group": "Fm-3m", "property": "the elastic constants, and the bulk, shear and Young's moduli", "method": {"name": "small strains, starting from the crystal as relaxed in r²SCAN+rVV10", "program": "our DFT code", "run_in": "r²SCAN+rVV10", "as_run": ["Our DFT code strained the relaxed crystal, in r²SCAN+rVV10."], "in_general": "The cell is strained slightly along each independent direction, its atoms are relaxed, and the elastic constants are read from the stresses, in the ground state's own method and magnetic order. The moduli are Hill's means for a dense polycrystal at 0 K. They say how a perfect crystal gives at first, and nothing of when it yields or breaks. Our DFT code, VASP or ABINIT gives the forces and stresses, and our own scripts fit the constants to them. Outside our DFT code they also relax the atoms, and they correct VASP's stress for its cutoff."}, "notes": ["Our DFT code strained the relaxed crystal, in r²SCAN+rVV10."], "structure": {"cell": {"a": 4.15}, "sites": [["Ni", "4a", 0, 0, 0], ["O", "4b", 0.5, 0.5, 0.5]], "relaxed_in": "r²SCAN+rVV10", "starting_structure": "a measured one from the Crystallography Open Database"}, "values": {"bulk_modulus_in_GPa": 224, "shear_modulus_in_GPa": 103, "Young's_modulus_in_GPa": 267}, "notes_on_the_results": {"notes": ["Elastic constants in GPa (atoms relaxed under strains of about 1%, averaged over magnetic domains): C₁₁ = 419, C₁₂ = 126, C₄₄ = 80.6.", "A polycrystal, by Hill's mean: bulk modulus 224 GPa, shear modulus 103 GPa, Young's modulus 267 GPa, Poisson's ratio 0.30."]}, "run_times": {"this_calculation": ["Our DFT code, r²SCAN+rVV10 relaxation in a fixed cell for the elastic constants, 4 runs (4 atoms, 500 k-points, spin-polarised, 1 step): 6 to 10 s each on 16 vCPUs (Intel Xeon), summing to 32 s.", "Our DFT code, r²SCAN+rVV10 relaxation in a fixed cell for the elastic constants (4 atoms, 500 k-points, spin-polarised, 1 step): 36 s on 4 vCPUs (Intel Xeon).", "Together these used 11 vCPU-minutes."]}}